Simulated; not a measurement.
{"formula": "C12H14AgN7O3", "space_group": "C2/c", "property": "electric field gradients and quadrupole couplings", "method": {"name": "r²SCAN+rVV10", "program": "dft", "known_error": "In our tests on 74 crystals, 83 quadrupole couplings of various elements lay typically 10% from the measured ones, and within 25% four times in five, though small ones can be far off."}, "notes": ["The gradients are for atoms at rest. Vzz is the tensor's principal value of largest size. A coupling is the size of eQVzz/h, for the isotope's tabulated quadrupole moment Q (Stone, IAEA, INDC(NDS)-0833, 2021). A site's number counts its element's sites in the structure's order.", "Our tests had no ²H, and no ¹⁴N in a molecule. Where water or a CH₃, NH₃ or NH₄ group turns, a measured coupling is an average, and can be far smaller.", "The remaining notes are on the crystal's structure and ground state.", "r²SCAN+rVV10 puts Cu's and Ag's filled d levels too high, so such a compound's gap is typically 0.6 to 1.1 eV too narrow, and can close."], "caution": "Some of these results are doubtful; see the notes after them.", "values": {"sites": {"Ag": {"Vzz_1e21_V_per_m2": -18.2, "asymmetry": 0.67}, "C1": {"Vzz_1e21_V_per_m2": -2.42, "asymmetry": 0.77}, "C2": {"Vzz_1e21_V_per_m2": -2.26, "asymmetry": 0.86}, "C3": {"Vzz_1e21_V_per_m2": 3.34, "asymmetry": 0.6}, "C4": {"Vzz_1e21_V_per_m2": 2.21, "asymmetry": 0.74}, "C5": {"Vzz_1e21_V_per_m2": 2.82, "asymmetry": 0.27}, "C6": {"Vzz_1e21_V_per_m2": 3.08, "asymmetry": 0.48}, "O1": {"Vzz_1e21_V_per_m2": 21.3, "asymmetry": 0.92, "isotope": "17O", "quadrupole_coupling_size_MHz": 13.2, "highest_NQR_line_MHz": 3.54}, "O2": {"Vzz_1e21_V_per_m2": 21.5, "asymmetry": 0.79, "isotope": "17O", "quadrupole_coupling_size_MHz": 13.3, "highest_NQR_line_MHz": 3.65}, "N1": {"Vzz_1e21_V_per_m2": 0.195, "asymmetry": 0.78, "Vzz_axis": "at 90° to its shortest bond (to O)", "isotope": "14N", "quadrupole_coupling_size_MHz": 0.096, "highest_NQR_line_MHz": 0.091}, "N2": {"Vzz_1e21_V_per_m2": -7.5, "asymmetry": 0.48, "Vzz_axis": "at 61° to its shortest bond (to C)", "isotope": "14N", "quadrupole_coupling_size_MHz": 3.71, "highest_NQR_line_MHz": 3.23}, "N3": {"Vzz_1e21_V_per_m2": -9.51, "asymmetry": 0.23, "Vzz_axis": "at 57° to its shortest bond (to C)", "isotope": "14N", "quadrupole_coupling_size_MHz": 4.7, "highest_NQR_line_MHz": 3.79}, "N4": {"Vzz_1e21_V_per_m2": -9.58, "asymmetry": 0.08, "Vzz_axis": "at 79° to its shortest bond (to C)", "isotope": "14N", "quadrupole_coupling_size_MHz": 4.73, "highest_NQR_line_MHz": 3.65}, "H1": {"Vzz_1e21_V_per_m2": 2.81, "asymmetry": 0.08, "isotope": "2H", "quadrupole_coupling_size_MHz": 0.194, "highest_NQR_line_MHz": 0.15}, "H2": {"Vzz_1e21_V_per_m2": 2.71, "asymmetry": 0.12, "isotope": "2H", "quadrupole_coupling_size_MHz": 0.187, "highest_NQR_line_MHz": 0.146}, "H3": {"Vzz_1e21_V_per_m2": 2.76, "asymmetry": 0.06, "isotope": "2H", "quadrupole_coupling_size_MHz": 0.191, "highest_NQR_line_MHz": 0.146}, "H4": {"Vzz_1e21_V_per_m2": 2.71, "asymmetry": 0.05, "isotope": "2H", "quadrupole_coupling_size_MHz": 0.187, "highest_NQR_line_MHz": 0.143}, "H5": {"Vzz_1e21_V_per_m2": 2.56, "asymmetry": 0.07, "isotope": "2H", "quadrupole_coupling_size_MHz": 0.177, "highest_NQR_line_MHz": 0.136}, "H6": {"Vzz_1e21_V_per_m2": 2.68, "asymmetry": 0.04, "isotope": "2H", "quadrupole_coupling_size_MHz": 0.185, "highest_NQR_line_MHz": 0.141}, "H7": {"Vzz_1e21_V_per_m2": 2.55, "asymmetry": 0.04, "isotope": "2H", "quadrupole_coupling_size_MHz": 0.176, "highest_NQR_line_MHz": 0.134}}}, "structure": {"cell": {"a": 12.222, "b": 10.738, "c": 10.749, "beta": 108.69}, "sites": [["Ag", "4e", 0, 0.2023, 0.25], ["C", "8f", 0.0923, 0.2268, 0.0132], ["C", "8f", 0.1295, 0.0335, 0.1097], ["C", "8f", 0.1352, 0.1854, 0.9157], ["C", "8f", 0.1698, 0.0081, 0.5077], ["C", "8f", 0.2019, 0.2175, 0.6019], ["C", "8f", 0.2005, 0.3495, 0.5518], ["O", "4e", 0, 0.6049, 0.25], ["O", "8f", 0.0699, 0.4296, 0.208], ["N", "4e", 0, 0.489, 0.25], ["N", "8f", 0.0904, 0.1493, 0.1103], ["N", "8f", 0.1734, 0.0703, 0.9119], ["N", "8f", 0.204, 0.1288, 0.5], ["H", "8f", 0.0629, 0.3214, 0.0163], ["H", "8f", 0.1324, 0.024, 0.6935], ["H", "8f", 0.1383, 0.2491, 0.8386], ["H", "8f", 0.1228, 0.2046, 0.6266], ["H", "8f", 0.1186, 0.3656, 0.4723], ["H", "8f", 0.2052, 0.4155, 0.6301], ["H", "8f", 0.2238, 0.2976, 0.3094]], "relaxed_in": "r²SCAN+rVV10", "starting_structure": "a measured one from the Crystallography Open Database"}, "ground_state": {"method": "r²SCAN+rVV10", "program": "dft", "energy_above_hull_meV_per_atom": 342, "magnetic_order": "none"}, "notes_on_the_results": {"notes": ["By Löwdin's projections, N2's p orbital along the axis of Vzz holds 1.57 electrons, and the two across it 1.17 each on average; N3's p orbital along the axis of Vzz holds 1.60 electrons, and the two across it 1.15 each on average; N4's p orbital along the axis of Vzz holds 1.62 electrons, and the two across it 1.16 each on average. These counts move charge from anions to cations, so they compare only between sites with like neighbours, and to about 0.03 electron. In our tests such counts followed large changes of a gradient, but not always those of about 10%.", "Where the asymmetry is near 1, Vzz's sign and axis say little."]}, "run_times": {"this_property": ["r²SCAN+rVV10 single point with electric field gradients (74 atoms, 60 k-points): 22 s on 16 vCPUs (AMD EPYC).", "r²SCAN+rVV10 single point (74 atoms, 60 k-points): 55 s on 16 vCPUs (AMD EPYC).", "Together these used 21 vCPU-minutes."]}}